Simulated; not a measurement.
{"formula": "Mn2GeTe2F2", "space_group": "P-4m2", "property": "refractive index and optical absorption", "method": {"name": "r²SCAN by independent particles, moved to HSE06's gap, without excitons, local fields, phonons or spin–orbit coupling", "program": "dft", "known_error": "In our test on PbTe, whose gap spin–orbit coupling nearly closes, this method falsely made it a solar cell of 28% efficiency."}, "notes": ["In a magnet one shift for all transitions is crude, and those within an ion's own shell, which colour many such crystals, are missing. Its magnetic order, with its orbitals, has less symmetry than the given structure, and so adds to any difference between polarisations. Domains, or warmth, would average that part out. If p, d or f levels of Te form a band edge, spin–orbit coupling mixes them, which can brighten a weak or forbidden transition, though not one that parity forbids.", "Spin–orbit coupling, which is left out, may change the gap and this spectrum.", "HSE06 can hold up moments and open a false gap in a compound that is really a metal, as many with one d electron or a mixed valence are.", "The onsets share the error of HSE06's gap. We have no test on such magnets, and in our tests on 44 magnetic insulators of 3d metals HSE06 missed the measured gap by 0.7 eV on average.", "The remaining notes are on the crystal's structure and ground state.", "With spin–orbit coupling a gap in r²SCAN is usually too narrow, so it needn't be nearer the real one than the gap without.", "r²SCAN can choose the wrong magnetic order, or give one to a crystal that really has none."], "caution": "Some of these results are doubtful; see the notes after them.", "values": {"refractive_index_at_long_wavelengths": 3.62, "electronic_permittivity": 13.1, "refractive_index_at_589_nm": 3.66, "refractive_index_at_589_nm_by_polarisation": {"across c": 3.35, "along c": 4.28}, "birefringence_at_long_wavelengths": 0.084, "birefringence_at_589_nm": 0.935, "abbe_number": null, "onset_of_direct_absorption_at_1_per_μm_eV": 0.81, "onset_above_band_gap_eV": 0.4, "onset_of_direct_absorption_at_10_per_μm_eV": 1.57, "direct_absorption_at_589_nm_per_μm": 24, "efficiency_of_an_ideal_solar_cell_0.5_μm_thick_by_direct_absorption_percent": 8.1}, "structure": {"cell": {"a": 3.82, "c": 9.707}, "sites": [["Mn", "2g", 0, 0.5, 0.3731], ["Ge", "1a", 0, 0, 0], ["Te", "2g", 0, 0.5, 0.7846], ["F", "1c", 0.5, 0.5, 0.5], ["F", "1d", 0, 0, 0.5]], "relaxed_in": "r²SCAN", "starting_structure": "a calculated one from the Open Quantum Materials Database"}, "ground_state": {"method": "r²SCAN", "program": "dft", "energy_above_hull_meV_per_atom": 260, "magnetic_order": "antiferromagnetic"}, "notes_on_the_results": {"notes": ["Spin–orbit coupling takes much of r²SCAN's gap, so this spectrum, which lacks it, may be far from the real one.", "Every transition is moved up by 0.16 eV, which makes the least direct gap 0.69 eV, as in HSE06. The band gap in HSE06 is 0.42 eV, and without phonons nothing is absorbed between the two.", "The transition across r²SCAN's least direct gap is forbidden or nearly so: its Kane energy 2|p|²/m is under 0.01 eV. The first transition at that point whose mean Kane energy is 1 eV or more lies 1.59 eV higher.", "The polarisations' onsets lie close together: their spread, from where one reaches 1 per μm to where all do, is 0.01 eV.", "Up to 8 eV, the mean ε₂, smoothed by 0.1 eV, has peaks of 12 at 1.9 eV and 14 at 3.2 eV.", "Light of 589 nm lies above the direct gap, so the index there is the real part of a complex one, which we haven't tested and which can change fast with the wavelength. The mean index doesn't rise from 656 nm to 486, where it is 3.93 and 3.91, so it has no Abbe number.", "Sunlight (AM1.5G) offers 66.8 mA/cm² above the band gap of 0.42 eV, of which a film 500 nm thick on a mirror, with no reflection at its front, absorbs 53.8 by direct transitions. With only the radiative loss of a perfect absorber with that gap, a film's efficiency would be 8.1%.", "The remaining notes are on the crystal's structure and ground state.", "The ground state's band edges weren't searched for again with spin–orbit coupling, so its gap with that may be too wide.", "Without a U, the gap in r²SCAN of a compound with moments on an open d shell can be several times too narrow."]}, "run_times": {"this_property": ["HSE06 single point with band energies, 2 runs (28 atoms, 3×3×3 k-mesh, bands at 6 k-points, spin-polarised): 55 to 69 s each on 32 vCPUs (AMD EPYC).", "PBEsol+U single point, 2 runs (28 atoms, 4 k-points, spin-polarised): 10 to 11 s each on 4 vCPUs.", "PBEsol+U search for the lowest filling of the orbitals (28 atoms, 4 k-points, spin-polarised, light settings): 46 s on 4 vCPUs (Intel Xeon).", "r²SCAN single point with independent-particle optics (28 atoms, 150 k-points, 75-point k-mesh for the optics, 329 bands, k·p interpolation between the k-points, spin-polarised): 2.5 min on 16 vCPUs (AMD EPYC).", "r²SCAN single point with independent-particle optics (28 atoms, 150 k-points, 1 k-point for the optics, 79 empty bands, spin-polarised): 88 s on 16 vCPUs (AMD EPYC).", "Together these used 2.2 vCPU-hours."]}}